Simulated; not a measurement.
{"formula": "CaGa2Se4", "space_group": "I422", "property": "point defect", "of": {"defect": "N on Se's site"}, "method": {"name": "r²SCAN+rVV10 supercell at one k-point, searched from several starting structures in PBEsol, corrected for its size, and set against HSE06's band edges", "program": "VASP 6.6.1, with our DFT code for the band edges and the permittivity, and pydefect 0.10.1 for the correction", "known_error": "Twenty-four acceptors' levels were 0.26 eV from measured ones on average, and mostly too deep, and localised holes were up to 0.8 eV too deep; formation energies were 0.5 eV off for Schottky and Frenkel pairs, nearly all in halides, and a like calculation of neutral oxygen vacancies was 0.8 eV off."}, "notes": ["Charges from +3 to −1 were calculated, in a supercell of 56 atoms whose images lie 12.3 Å apart. There, at one mean-value k-point, away from Γ, VASP relaxed 19 defect structures with PBEsol, and then, with r²SCAN+rVV10, the best at each charge that the defect held. A relaxation stops, often at its first step in the second functional, once it is predicted to gain under 4 meV more in the first or 8 meV in the second, and that gain is counted. One that runs out of steps may have up to 50 meV left. The size correction (after Kumagai and Oba) uses a static permittivity of 11.6 to 18.2 by axis.", "N₂ is taken as no richer than at 1000 K and 1 bar, and all else is at 0 K.", "The remaining notes are on the crystal's structure and ground state.", "The gap in r²SCAN+rVV10 is typically 20 to 30% too narrow, by our tests."], "caution": "Some of these results are doubtful; see the notes after them.", "values": {"host_band_gap_eV": 2.63, "stable_charges": [1, 0, -1], "transition_levels": [{"charges": "+1/0", "above_valence_band_eV": null, "below_conduction_band_eV": null}, {"charges": "0/-1", "above_valence_band_eV": 0.66, "below_conduction_band_eV": 1.97, "kind": "hole localised at the defect"}], "formation_energy_with_fermi_level_at_valence_band_top_eV": {"+1": 2.75, "0": 3.08, "-1": 3.73}, "formation_energy_with_fermi_level_in_mid_gap_eV": 2.42, "growth_for_these_energies": {"favours_the_defect": "most", "chemical_potentials_from_elements_at_0_K_eV": {"N": -1.03, "Se": -0.77}, "in_equilibrium_with": ["the phases into which the crystal would decompose, in its place", "N₂ gas at 1000 K and 1 bar", "solid Ga₂Se₃ from the Materials Project", "solid GaSe from the Materials Project"]}, "unpaired_electrons": {"+1": 0, "0": 1, "-1": 0}, "capture_of_a_carrier": {"charge_before": 0, "captures": "electron", "zero_phonon_line_eV": 1.97, "relaxation_energy_eV": 0.57, "mean_phonon_energy_meV": 19, "huang_rhys_factor": 30.9, "classical_barrier_to_nonradiative_capture_eV": 0.85, "emission_peak_if_radiative_eV": 1.4, "emission_width_at_300_K_eV": 0.41}}, "structure": {"cell": {"a": 7.487, "c": 6.196}, "sites": [["Ca", "2a", 0, 0, 0], ["Ga", "4c", 0, 0.5, 0], ["Se", "8j", 0.1749, 0.6749, 0.25]], "relaxed_in": "r²SCAN+rVV10", "starting_structure": "a calculated one from the Alexandria database"}, "ground_state": {"method": "r²SCAN+rVV10", "program": "our DFT code", "energy_above_hull_meV_per_atom": 34, "magnetic_order": "none"}, "notes_on_the_results": {"notes": ["Aligned by the mean electrostatic potential, HSE06's valence-band top lies 0.27 eV below r²SCAN+rVV10's, and its conduction-band bottom 0.32 eV above r²SCAN+rVV10's, whose gap is 2.04 eV with the supercell's settings. Unless it is said below, a deep level stays put while those edges move, so its depth changes by that edge's shift.", "The level (+1/0) isn't settled, since if the localised hole comes out too deep, it comes out too near the valence band. The crossing (+1/−1) doesn't depend on that, and lies 0.49 eV above the valence-band top. At the level (0/−1) the hole is localised on a pair of Se that were 4.07 Å apart. Its energy is taken from the orbital that it empties, in the distorted cell with that orbital filled, since r²SCAN would spread it out, and moves with the valence-band top from r²SCAN to HSE06.", "At a charge of −1, it has 2 Ga at 1.93 Å and 2 Ca at 2.36 to 2.38 Å, where Se had 2 Ga at 2.41 Å and 2 Ca at 3.17 Å, and lies 0.5 Å off the site, and one Ca atom has moved 2.5 Å off its site. At a charge of +1, it has 2 Ga at 1.88 to 1.95 Å and 2 Ca at 2.37 Å, where Se had 2 Ga at 2.41 Å and 2 Ca at 3.17 Å, and lies 0.4 Å off the site, and one Ca atom has moved 2.6 Å off its site, and two Se have formed a bond of 2.45 Å. At a charge of 0 the defect has the localised hole. It is shared by two Se, which close from 4.07 to 3.38 Å and hold 43% and 30% of its orbital.", "These energies put the crystal 25 meV per atom above its competing phases of other formulas, which is within the functional's error, so it is taken as level with them, which narrows the chemical potentials' range or fixes them.", "At a charge of 0 the defect can capture an electron from the conduction-band bottom, which frees 1.97 eV. The atoms then move, by 7.9 amu^½ Å in mass-weighted distance, and give 0.57 eV to phonons, so the emission peaks at 1.40 eV. Of that relaxation, 0.13 eV is the correction for the cell's size, mostly for the ions' polarisation beyond it. The motion and its forces are only those within the cell. By the forces that set off that motion, the phonons' mean energy is 19 meV, and so the Huang–Rhys factor is 31. That makes the band 0.24 eV wide at half its height in the cold, and 0.41 eV at 300 K. The two states' parabolas cross 0.85 eV up, which is the classical barrier to capture without light. Any error in HSE06's gap passes into these energies. Stiff modes rule the phonons' mean energy, so the Huang–Rhys factor is a lower bound. In our tests in GaN, this method's emission peaks were 0.15 to 0.9 eV too low.", "These further numbers aren't settled. A state at a charge of +3 isn't counted, since this method can't put a further, loosely held hole on the same footing as the trapped first one. If it is counted, then by r²SCAN+rVV10's own states, at +3, +1 and −1, without the trapped one, (+3/+1) lies 0.00 eV above the valence-band top.", "These numbers aren't settled, and are only for information. Counted from the valence-band top, the runs put the level (+1/0) at 0.33 eV.", "The charge 0 is stable by only 0.16 eV, which is within this method's error, so it may not be stable at all. Only the nearest neighbours are listed, so longer bonds may be left out. HSE06 often makes so wide a gap too narrow, by a few tenths of an eV or, in the widest, by over 2 eV, so levels may lie further from one edge or both than is given, and one just inside the true gap may be missed. The edges' error also passes into the formation energies of charged states, and of those with a shallow or localised carrier.", "The remaining notes are on the crystal's structure and ground state.", "The crystal lies 34 meV per atom above another structure of this formula, a measured one (COD 1537523) in space group Fddd."]}, "run_times": {"this_property": ["Our DFT code, r²SCAN single point, 2 runs (7 atoms): 6 s (45 k-points) and 11 s (6×6×6 k-mesh) on 4 vCPUs (AMD EPYC).", "Our DFT code, r²SCAN single point with band energies, 4 runs (7 atoms): from 4 s (5×5×5 k-mesh, bands at 4 k-points) to 14 s (45 k-points, bands at 61 k-points) on 4 vCPUs (AMD EPYC), summing to 35 s.", "Our DFT code, HSE06 single point with band energies (7 atoms, 45 k-points, bands at 6 k-points): 69 s on 16 vCPUs (Intel Xeon).", "Our DFT code, r²SCAN DFPT Γ-point phonons, permittivity and Born charges with their ground state (7 atoms, 5×5×5 k-mesh, further k-points of its own for the field's response): 53 s on 16 vCPUs (Intel Xeon).", "pydefect, finite-size charge corrections, 28 runs: 2 to 6 s each on 4 vCPUs (Intel Xeon), summing to 76 s.", "Its runs, timed or not, include those on the perfect crystal, and any on an element, but not those behind its hull of competing phases."]}}